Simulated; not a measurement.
{"formula": "CdZn4Te5", "space_group": "P3m1", "property": "barrier to an ion's migration", "of": {"ion": "Te", "charge": -2, "mechanism": "vacancy", "path": "the easiest"}, "method": {"name": "r²SCAN+rVV10 in a supercell, on paths from nudged elastic bands in the learned potential PET-MAD", "program": "The DFT code, with UPET 0.3.1 and ASE 3.30 for the paths", "known_error": "For doubly charged ions in crystals without moments we have compared only four barriers with measurements, which plain r²SCAN missed by 0.1 to 0.3 eV, three of them too low."}, "notes": ["The values leave out spin–orbit coupling.", "The remaining notes are on the crystal's structure and ground state.", "The gap in r²SCAN+rVV10 is typically 20 to 30% too narrow, by our tests.", "With spin–orbit coupling a gap in r²SCAN+rVV10 is usually too narrow, so it needn't be nearer the real one than the gap without."], "caution": "Some of these results are doubtful; see the notes after them.", "structure": {"cell": {"a": 4.34, "c": 35.983}, "sites": [["Cd", "1a", 0, 0, 0], ["Cd", "1a", 0, 0, 0.2073], ["Zn", "1a", 0, 0, 0.4069], ["Zn", "1a", 0, 0, 0.602], ["Zn", "1a", 0, 0, 0.7971], ["Zn", "1b", "1/3", "2/3", 0.1017], ["Zn", "1b", "1/3", "2/3", 0.3093], ["Zn", "1b", "1/3", "2/3", 0.5044], ["Zn", "1b", "1/3", "2/3", 0.6995], ["Zn", "1b", "1/3", "2/3", 0.8944], ["Te", "1a", 0, 0, 0.0779], ["Te", "1a", 0, 0, 0.2852], ["Te", "1a", 0, 0, 0.4802], ["Te", "1a", 0, 0, 0.6754], ["Te", "1a", 0, 0, 0.8705], ["Te", "1b", "1/3", "2/3", 0.1748], ["Te", "1b", "1/3", "2/3", 0.3827], ["Te", "1b", "1/3", "2/3", 0.5778], ["Te", "1b", "1/3", "2/3", 0.7729], ["Te", "1b", "1/3", "2/3", 0.9675]], "relaxed_in": "r²SCAN+rVV10", "starting_structure": "a calculated one from the Alexandria database"}, "values": {"barrier_eV": null}, "ground_state": {"method": "r²SCAN+rVV10", "program": "dft", "energy_above_hull_meV_per_atom": 18, "magnetic_order": "none"}, "notes_on_the_results": {"notes": ["No barrier is given, since with the charge of Te as a simple ion, the vacancy's supercell has no gap left, so either that isn't its charge or the supercell is too small.", "The search ran in the learned potential PET-MAD, in a supercell of 80 atoms that repeats every 8.7 Å, with the crystal's lattice held. The vacancy is made by removing Te²⁻, against a uniform background charge.", "As the potential relaxes it in this supercell, without DFT, the vacancy is lowest at Te6. It is 0.01 eV higher at Te10, 0.78 eV higher at Te1, 0.84 eV higher at Te2 (1 atom of Cd has moved 1.1 Å) and 1.06 eV higher at Te5 (1 atom of Zn has moved 1.2 Å). In r²SCAN+rVV10, Te10 is the lowest, and Te6 is 0.07 eV higher and Te1 is 0.66 eV higher.", "Energies are counted from the vacancy's lowest form, and the potential's values, in the same supercell, are in brackets. Those values and all of the potential's other figures below come from structures that the potential relaxed and DFT didn't. The vacancy's hop calculated in r²SCAN+rVV10 is one from Te10 to Te10, of 4.34 Å along a, with its saddle at 0.65 eV (1.27).", "The potential's own energies, on structures that it relaxed and DFT didn't, give 1.27 eV in this supercell. Taken as they stand, DFT's give a path in the ab plane at 0.65 eV. That figure fails a check, so it may be far off, and doesn't count as a value.", "In the supercell the potential has 1.27 eV for the saddle that limits its own easiest path, and on the same structures, with no atom moved, a second potential, PET-OMat, has 1.28 eV.", "The remaining notes are on the crystal's structure and ground state.", "The ground state's band edges weren't searched for again with spin–orbit coupling, so its gap with that may be too wide."]}, "run_times": {"this_property": ["The learned potential PET-MAD, relaxations and nudged elastic bands for a vacancy's hops, then single points of the smaller cell in PET-OMat (79 atoms, at least 7 paths, minima and saddles relaxed again with 319 atoms): 31 min on 16 vCPUs (Intel Xeon).", "The learned potential PET-MAD, finite-difference Hessian to precondition DFT's steps, 4 runs (79 atoms): 66 to 72 s each on 4 vCPUs (AMD EPYC), summing to 4.5 min.", "r²SCAN+rVV10 single point, 16 runs (79 atoms, 1 k-point, charged cell): 21 to 76 s each on 16 vCPUs, summing to 9.4 min.", "Together these used 11 vCPU-hours."]}}